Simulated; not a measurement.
{"formula": "Zr10Ge6C", "space_group": "P-31m", "property": "electron–phonon coupling and superconductivity", "method": {"name": "Harmonic phonons and their coupling to the electrons by linear response in r²SCAN, without spin–orbit coupling, and then the isotropic Eliashberg equations, with an assumed μ* of 0.13, the conventional value (arXiv:cond-mat/9604124), which we take at the phonons' root mean square energy", "program": "dft", "known_error": "In our tests on 39 superconductors it gave 0.3 to 5.5 times the measured transition temperature, and typically 1.3 times, on 20 its λ was typically 1.5 times the value inferred from experiment, and a few metals that hardly superconduct, or don't, got transitions of up to 12 K."}, "notes": ["The mesh of phonons stands for a supercell 11 Å wide. The electrons' smearing of 0.4 eV, with which the phonons were calculated, can hide a weak charge-density wave. For the sums over the Fermi surface, the phonons and their coupling were interpolated onto a much denser mesh.", "A transition temperature of zero means that none was found down to 0.1 K.", "Our own script gets the gap at 0 K, which is Δ and not 2Δ, from the isotropic transition by Mitrović's fit, the coherence length from that gap, and the penetration depth from λ and the plasma energy, as means over directions for a crystal without defects."], "caution": "Some of these results are doubtful; see the notes after them.", "values": {"electron_phonon_coupling_lambda": 0.37, "lambda_by_the_element_that_moves": {"Zr": 0.22, "Ge": 0.14, "C": 0.01}, "three_lowest_branches_share_of_lambda_percent": 17, "most_strongly_coupled_share_of_the_zone_that_gives_half_of_lambda_percent": 38, "superconducting_temperature_K": 0.16, "superconducting_temperature_at_other_mu_star_K": {"0.10": 0.45, "0.16": 0}, "superconducting_temperature_anisotropic_K": 0.17, "superconducting_temperature_by_mcmillans_formula_K": 0.18, "superconducting_temperature_by_allen_and_dynes_formula_K": 0.18, "superconducting_gap_meV": 0.024, "london_penetration_depth_nm": 98, "coherence_length_nm": 1900, "sommerfeld_coefficient_with_phonon_enhancement_mJ_per_K2_per_mol_of_formula_units": 24, "states_of_both_spins_at_fermi_level_per_eV_per_atom": 0.43, "plasma_energy_eV": 2.3, "root_mean_square_fermi_speed_1e6_m_per_s": 0.3, "coupling_weighted_logarithmic_mean_phonon_energy_meV": 17, "coupling_weighted_root_mean_square_phonon_energy_meV": 20, "lambda_times_mean_square_phonon_energy_meV2": 150, "phonon_energy_below_which_half_of_lambda_lies_meV": 16, "highest_phonon_energy_meV": 60}, "structure": {"cell": {"a": 8.046, "c": 5.661}, "sites": [["Zr", "2c", "1/3", "2/3", 0], ["Zr", "2d", "1/3", "2/3", 0.5], ["Zr", "6k", 0.2398, 0, 0.24], ["Ge", "6k", 0.396, 0, 0.7478], ["C", "1a", 0, 0, 0]], "relaxed_in": "r²SCAN", "starting_structure": "a guess, made by putting other elements into another crystal's structure, and relaxing or resizing it with learned potentials"}, "ground_state": {"method": "r²SCAN", "program": "dft", "energy_above_hull_meV_per_atom": 0, "magnetic_order": "none"}, "notes_on_the_results": {"notes": ["The anisotropic transition temperature is from equations that let the gap vary over the Fermi surface, and follow the density of states away from the Fermi level. At a quarter of that temperature, the middle 90% of the states at the Fermi level have gaps of 0.019 to 0.032 meV, a spread of 52% of their mean. With a transition under 1 K, that spread is unsure, and isn't among the values.", "With an eighth of the points on the mesh for the Fermi surface, λ comes out 1% higher, and the transition within 0.1 K. The full mesh's density of states is within 3% of the converged one. The phonons' own mesh wasn't refined."]}, "run_times": {"this_property": ["r²SCAN single point (17 atoms, 36 k-points): 17 s on 4 vCPUs (Intel Xeon).", "r²SCAN single point (17 atoms, 324 k-points): 15 s on 16 vCPUs (Intel Xeon).", "r²SCAN relaxation (17 atoms, 175 k-points, 3 steps): 12 s on 16 vCPUs (Intel Xeon).", "r²SCAN DFPT electron–phonon coupling with its ground state, Boltzmann resistivity and Eliashberg equations (17 atoms, 6×6×6 k-mesh, 2×2×2 q-mesh, 16×16×16 fine k- and q-mesh): 30 min on 60 vCPUs (Intel Xeon).", "Together these used 30 vCPU-hours."]}}